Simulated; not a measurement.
{"material": "amorphous Sb₃₄As₂₂Se₄₄", "nominal_atomic_percent": {"As": 22.0, "Sb": 34.0, "Se": 44.0}, "how_its_cells_were_made": "A learned potential (a NEP) cooled 6 melts of about 100 atoms (starting temperature 1200 K) at 0.7 K/ps, under 0.3 GPa, and another, PET-MAD, annealed them. VASP, in r²SCAN+rVV10 without spin, then relaxed each glass's atoms and volume at 0 K. The melts were cooled under a load, which was chosen to bring six trial glasses near their measured densities. So fast a quench leaves more disorder than a real glass has, and the composition may really crystallise or unmix.", "cells": 6, "density": {"method": "The volume that VASP's r²SCAN+rVV10 gave after the learned potential's quench.", "known_error": "It was about 4% under the measured density in 32 chalcogenide glasses and films.", "g_per_cm3": 5.16}, "thermal_conductivity": {"method": "Calculated by the harmonic theory of Allen and Feldman, in r²SCAN+rVV10 without spin, by our plane-wave PAW DFT code. That relaxed each cell's atoms again at its volume, to 0.003 eV/Å, and found its force constants by perturbation theory, at 300 eV and Γ. They were interpolated to 4×4×4 wavevectors, with the long-ranged forces of the Born charges. Those forces are left out in cell 5, where the filled and empty levels at that k-point, which may be a defect's, lie within 0.5 eV, and the levels there are smeared by 0.05 eV. A mode's diffusivity sums its couplings to the others by the heat flux, and we gave that sum's delta function a Gaussian's standard deviation of 0.34 to 0.36 meV, which is four spacings of the lower half of the modes. The modes have Bose–Einstein statistics, and the structure is frozen at every temperature. Anharmonicity, the long free paths of sound waves, any electrons' heat and a film's interfaces are left out.", "known_error": "It usually reads low, and it failed its check on changes. For about 35 chalcogenide glasses and films at room temperature, it gave a median of about 0.75 of the measured value, and 0.6 to 1.15 for eight in ten. Most bulk selenides read about 0.7, as did Ge₂Sb₂Te₅, the best-measured film, while one laboratory's films and two Te-rich glasses mostly read high. It followed the changes among bulk Ge–Ga–Se glasses, but among like tellurides it did worse than assuming none. Other temperatures are unchecked, and many such glasses soften or crystallise below 600 K.", "numerical_tests": "In tests on about ten chalcogenide cells, another k-point moved the value at 300 K by up to 4%, and the recommended 500 eV by about 1% at most. Leaving out the Born charges' forces lowered it by 2 to 6%. VASP's force constants, with our own sum, gave 7% more in one cell. Twice the atoms moved GeSe₂'s by −1 ± 3%.", "cautions": ["Some of these results are doubtful; see the notes after them."], "at_300_k_w_per_m_k": 0.16, "its_standard_error_over_the_cells": 0.003, "by_cell_at_300_k_w_per_m_k": {"1": 0.152, "2": 0.157, "3": 0.16, "4": 0.157, "5": 0.176, "6": 0.159}, "thermal_diffusivity_at_300_k_mm2_per_s": 0.12, "by_temperature_w_per_m_k": {"100 K": 0.145, "150 K": 0.154, "200 K": 0.157, "250 K": 0.159, "300 K": 0.16, "400 K": 0.161, "500 K": 0.162, "600 K": 0.162}, "notes_on_the_results": {"cautions": ["In cell 5, some interpolated modes away from Γ are imaginary, and are left out.", "In cell 5, halving or doubling the Gaussian changes the value at 300 K by 12%.", "In cell 5, halving or doubling the Gaussian changes the value at 100 K by 13%."]}}, "minimum_thermal_conductivity": {"method": "Cahill and Pohl's formula, for comparison, with the speeds of sound from Voigt's averages of VASP's r²SCAN+rVV10 elastic constants. For those a learned potential proposed how the ions follow a strain.", "known_error": "It reads high. For about 35 chalcogenides, the value at 300 K was a median 1.3 times the measured one, and 1.1 to 2.1 for eight in ten. Such cells' Young's moduli average about 14% under the measured ones, so the speeds are probably a little low.", "longitudinal_and_transverse_speeds_km_per_s": [2.3, 1.24], "at_300_k_w_per_m_k": 0.27, "at_high_temperature_w_per_m_k": 0.28}, "thermodynamics": {"method": "Our harmonic sums over the same r²SCAN+rVV10 modes of our DFT code, at constant volume.", "known_error": "They weren't checked against measurements. They leave out anharmonicity, expansion, the glass transition and the configurational entropy.", "heat_capacity_j_per_g_k": {"100 K": 0.202, "150 K": 0.234, "200 K": 0.248, "250 K": 0.255, "300 K": 0.259, "400 K": 0.263, "500 K": 0.266, "600 K": 0.267}, "vibrational_entropy_at_300_k_j_per_k_and_mole_of_atoms": 44.0, "zero_point_energy_mev_per_atom": 22.9}, "vibrations": {"method": "Our sums over the same harmonic r²SCAN+rVV10 modes and Allen–Feldman diffusivities of our DFT code, with the cells pooled. A participation ratio is 1 where all atoms share a mode's energy equally.", "known_error": "They weren't checked against measurements. In four cells of various glasses, VASP's wavenumbers agreed within about 5 cm⁻¹ (root mean square). So small a cell describes the lowest band poorly, and overstates a localised mode's participation ratio.", "columns": ["per cent of the modes", "their mean diffusivity in mm²/s", "per cent of the conductivity at 300 K", "their mean participation ratio at Γ", "per cent of the infrared intensity at Γ, by the Born charges of cells 1, 2, 3, 4 and 6"], "by_wavenumber_per_cm": {"0 to 20": [2.7, 0.493, 11.5, 0.38, 0.4], "20 to 40": [9.1, 0.286, 22.6, 0.48, 2.2], "40 to 60": [12.5, 0.206, 22.2, 0.48, 4.7], "60 to 80": [12.3, 0.147, 15.5, 0.45, 6.9], "80 to 100": [11.0, 0.11, 10.3, 0.4, 7.2], "100 to 120": [7.4, 0.069, 4.4, 0.27, 7.7], "120 to 140": [4.0, 0.039, 1.3, 0.13, 8.1], "140 to 160": [3.5, 0.037, 1.1, 0.1, 11.5], "160 to 180": [7.0, 0.053, 3.0, 0.17, 19.3], "180 to 200": [10.1, 0.052, 4.2, 0.24, 15.2], "200 to 220": [10.1, 0.037, 3.0, 0.2, 10.2], "220 to 240": [6.1, 0.015, 0.7, 0.1, 4.4], "240 to 260": [3.6, 0.007, 0.2, 0.06, 2.0], "260 to 280": [0.6, 0.001, 0.0, 0.03, 0.2]}}, "dielectric_response": {"method": "Perturbation theory in r²SCAN+rVV10 by our DFT code, on one shifted k-point, with the ions' part from the harmonic modes at Γ. One soft mode can dominate that part in a cell, so these are medians over cells 1, 2, 3, 4 and 6.", "known_error": "These weren't checked against measurements, and defect levels in a quenched cell's gap can inflate them. In 99 chalcogenide cells the electronic constant was a median 6% above that of a method in VASP, and the static one 9%. In cells 1, 2, 3, 4 and 6, the program warned that the k-points may be too few for this response.", "electronic_dielectric_constant": 12.6, "static_dielectric_constant": 26.4, "mean_born_charges_e": {"As": 0.05, "Sb": 2.67, "Se": -2.09}}, "run_times": ["r²SCAN+rVV10 relaxation, perturbation theory with a field and Allen–Feldman sums in our DFT code, 5 runs (100 atoms): 1,078 to 1,181 s each on 16 vCPUs (AMD EPYC).", "r²SCAN+rVV10 relaxation, perturbation theory and Allen–Feldman sums in our DFT code (100 atoms): 960 s on 16 vCPUs (AMD EPYC)."]}